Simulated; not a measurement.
{"formula": "Cu", "space_group": "Fm-3m", "property": "sound speeds, the Debye temperature, and rough estimates of the thermal conductivity", "method": {"name": "Christoffel's equation for sound, starting from the crystal as relaxed in BEEF-vdW", "program": "VASP 6.6.1", "run_in": "BEEF-vdW", "by_quantity": ["Debye temperature, longitudinal speed of sound, transverse speed of sound: BEEF-vdW, from the elastic constants"], "in_general": "The elastic constants, from strained cells in the ground state's own method, give the speeds and the Debye temperature. Cahill's model gives the conductivity of a glass, and Slack's formula a rough one for the crystal, with no scattering calculated and the anharmonicity guessed from Poisson's ratio. In our test on 51 measured crystals, with r²SCAN's elastic constants, Slack's was typically off by a factor of 2.6, either way. The ground state's own program gives the stresses. Our own scripts fit the elastic constants to them, and apply the published formulas."}, "values": {"longitudinal_sound_speed_of_a_polycrystal_in_km/s": 4.62, "shear_sound_speed_of_a_polycrystal_in_km/s": 2.3, "Debye_mean_of_the_sound_speeds_in_km/s": 2.54, "highest_sound_speed_in_any_direction_in_km/s": 5.03, "lowest_sound_speed_in_any_direction_in_km/s": 1.66, "acoustic_impedance_of_a_polycrystal_in_MRayl": 39.5, "Debye_temperature_from_the_elastic_constants_in_K": 327, "least_lattice_thermal_conductivity_at_300_K_by_Cahill's_model_in_W/(m_K)": 0.87, "lattice_thermal_conductivity_at_300_K_by_Slack's_formula_in_W/(m_K)": null}, "structure": {"cell": {"a": 3.67}, "sites": [["Cu", "4a", 0, 0, 0]], "relaxed_in": "BEEF-vdW", "starting_structure": "a measured one from the Crystallography Open Database"}, "notes_on_the_results": {"notes": ["Sound, from the elastic constants by VASP's BEEF-vdW: in a polycrystal 4.62 km/s lengthwise and 2.30 in shear, from a bulk modulus of 122 GPa, a shear modulus of 45.3 GPa and a density of 8.54 g/cm³. Its acoustic impedance is 39.5 MRayl.", "The three waves' speeds in km/s are 4.24, 2.87 and 2.87 along a. Over all directions they range from 1.66 to 5.03.", "Debye temperature: 327 K, from a mean speed of 2.54 km/s, which is over the single crystal's directions and weights the slowest waves most.", "Cahill's model gives 0.87 W/(m K) at 300 K for the conductivity that its lattice would have as a glass, which is roughly the least that it could have.", "In BEEF-vdW it is a metal, whose electrons carry and scatter heat, so Slack's estimate is left out."]}, "run_times": {"this_calculation": ["The learned potential PET-OMat, finite-difference Hessian to precondition DFT's relaxation, 2 runs (1 atom): 1 s each on 4 vCPUs (AMD EPYC).", "VASP, BEEF-vdW relaxation in a fixed cell for the elastic constants, 2 runs (1 atom, 31×31×31 k-mesh, 1 step): 73 s to 1.8 min each on 16 vCPUs.", "Together these used 48 vCPU-minutes."]}}